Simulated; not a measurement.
{"fragment": "BH2F", "formula": "BH2F", "face": "Mo(111)", "about": "Part of a network of reactions for the thermal atomic layer deposition of Mo on itself. The slab was cut from the crystal at rev-vdW-DF2's lattice (a = 3.149 Å), and is 9.7 Å thick, with its lowest 50% of atoms held. In rev-vdW-DF2 its surface energy is 8% above that of the lowest face that was tried, (110). In rev-vdW-DF2's tests of this slab with Cl, CO and an adatom, a finer k-mesh than the energies' moved an energy of adsorption by up to 0.03 eV (1.5%), a wider cell (where the site was the same) by 0.010 eV (0.6%), and more held layers by 0.06 eV (3.7%), where the percentages are of those energies' mean size.", "method": "Plane-wave PAW DFT. rev-vdW-DF2 made the structures and vibrations, from starts that learned potentials proposed, and r²SCAN+rVV10, optB88-vdW and RPBE are single points on those structures. optB88-vdW is close kin to rev-vdW-DF2, so their agreement shows little, and RPBE has no dispersion, so it binds large fragments too weakly. A star marks what is adsorbed. Each fragment is alone in its cell on a clean face, where a film that grows is crowded and rough. Energies are electronic, with no zero-point energy unless they say so. The slab is Mo84, with its lowest 42 atoms held, in a cell of 1.20 nm² by 25 Å, with a dipole correction. Its k-mesh is 2×2 shifted for structures and 3×3 shifted for energies, which are extrapolated from a Gaussian smearing of 0.2 eV. Each energy had a search for lower electronic states. rev-vdW-DF2's also tested for a magnet, and the other methods have spin only where it found one. Free molecules and solids were relaxed in rev-vdW-DF2 too, in cells and meshes of their own, and each method has one cutoff for them and the slab. Atoms count as bonded within 1.22 times the sum of their covalent radii plus 0.1 Å, and hollows of different stacking aren't told apart. Wavenumbers are with the slab held still, so by the reduced mass the stretch of a bond to one of its atoms is too low, by up to about half where that atom is much the lighter.", "search": "The learned potential PET-MAD relaxed 40 starts, which were made by docking it at random sites. It then tried 16 changes to the lowest. Another learned potential relaxed 96 more starts. DFT relaxed 5 of the proposed structures.", "known_errors": ["Against 9 binding energies of H, O and small molecules on Ru, Rh and Ir, derived from measurements, the mean absolute error was 0.33 eV (29% of the mean size) in rev-vdW-DF2, 0.49 (43%) in r²SCAN+rVV10, 0.33 (29%) in optB88-vdW and 0.29 (25%) in RPBE. In rev-vdW-DF2, all of them were too strong. RPBE's error is mostly that of NH₃ and two alkanes, which it binds too weakly or not at all. In rev-vdW-DF2, 7 differences between them of over 0.2 eV (0.61 on average) were 25% off, and 100% had the right sign. So rev-vdW-DF2 missed our pass mark (0.2 eV and 25%, with differences under 50% off and 85% right in sign). Trends between faces are barely tested. No measured case had a halogen, a precursor or a large ligand, or was on Mo or a compound.", "A random 75 early fragments were searched again, about three times as hard and from another seed. In rev-vdW-DF2 that found a state over 0.1 eV lower (3% of a mean formation energy) in 6 of them, by at most 0.8 eV. The larger ones among them had had about 50 to 65 starts on PET-MAD, where later ones have 112."], "first_starts_that_became_something_else_on_PET-MAD": {"BHF* + H*": 1}, "adsorption_energy_eV": {"reaction": "BH2F(g) → BH2F*", "rev-vdW-DF2": -1.95, "r²SCAN+rVV10": -2.25, "optB88-vdW": -1.81, "RPBE": -1.31, "range": "0.94 eV, 51% of their mean size (0.44 eV without RPBE)", "signs": "agree"}, "formation_energy_eV": {"reaction": "BH3(g) + HF(g) → BH2F* + H2(g)", "rev-vdW-DF2": -3.38, "r²SCAN+rVV10": -3.67, "optB88-vdW": -3.27, "RPBE": -2.62, "range": "1.05 eV, 32% of their mean size (0.40 eV without RPBE)", "signs": "agree"}, "desorption": {"about": "Whole, by detailed balance with an ideal gas, assuming that every collision sticks with no barrier, on 15 sites a nm². It may react sooner. The adsorbate's atoms vibrate harmonically on a rigid slab, with imaginary modes and those under 50 cm⁻¹ raised to that, which understates the entropy of what is loosely bound.", "°C": [200, 300, 400], "rev-vdW-DF2_zero_point_change_on_adsorbing_eV": -0.0, "free_energy_of_adsorption_at_10_Pa_eV": {"rev-vdW-DF2": [-0.73, -0.48, -0.22], "r²SCAN+rVV10": [-1.03, -0.77, -0.52], "optB88-vdW": [-0.59, -0.34, -0.08], "RPBE": [-0.09, 0.17, 0.42]}, "log10_rate_constant_per_s": {"rev-vdW-DF2": [-3.7, -0.1, 2.4], "r²SCAN+rVV10": [-6.8, -2.7, 0.2], "optB88-vdW": [-2.2, 1.2, 3.5], "RPBE": [3.2, 5.6, 7.2], "range": [10.0, 8.3, 7.0], "range_without_RPBE": [4.6, 3.9, 3.3]}}, "in_rev-vdW-DF2": {"bonded": "B to 3 Mo; H to 1 Mo (×2); F to 1 Mo", "bonds_to_the_slab_Å": {"B1–Mo(s)": [2.38, 2.54, 2.54], "H2–Mo(s)": [1.92], "H3–Mo(s)": [1.92], "F4–Mo(s)": [2.22]}, "own_bonds_Å": {"B1–H2": 1.31, "B1–H3": 1.31, "B1–F4": 1.53}, "bader_charge_e": -0.91, "bader_charges_e": {"B1": 1.01, "H2": -0.55, "H3": -0.55, "F4": -0.82}, "work_function_eV": {"clean": 4.27, "with_it": 4.38}, "d_band_centre_of_the_bonded_atoms_when_clean_eV": -0.14, "largest_move_of_a_slab_atom_Å": 0.08, "wavenumbers_cm-1": "132 175 262 331 390 595 650 834 1257 1423 1726 1778", "poses_and_their_eV_above_it_on_the_structures_mesh": [["B to 3 Mo; H to 1 Mo (×2); F to 1 Mo", 0.0], ["B to 3 Mo; H to 1 Mo (×2); F to 1 Mo", 0.17], ["B to 3 Mo; H to 1 Mo (×2)", 0.18], ["B to 3 Mo; H to 1 Mo (×2); F to 1 Mo", 0.21], ["B to 2 Mo; H to 1 Mo (×2)", 0.45]], "structure_Å": "B1 0.00 0.00 0.89; H2 1.15 -0.17 1.49; H3 -0.34 1.11 1.49; F4 -0.85 -0.99 1.68; Mo(s) -0.15 -0.17 -1.48; Mo(s) -0.98 2.19 0.03; Mo(s) 2.31 -0.64 0.04; Mo(s) -1.82 -2.11 0.03"}, "run_times": ["a search for a fragment's poses with the learned potential PET-MAD (88 atoms): 367 s on 16 vCPUs (Intel Xeon).", "relaxations with a learned potential, and not DFT (88 atoms): 11 s on one shared H100.", "rev-vdW-DF2 relaxation of a slab, 6 runs (84 to 88 atoms): 71 to 212 s each on 16 vCPUs (AMD EPYC, Intel Xeon).", "rev-vdW-DF2 single point on a slab, with a search for lower electronic states, 3 runs (84 to 88 atoms): 55 to 929 s each on 16 vCPUs (AMD EPYC, Intel Xeon).", "r²SCAN+rVV10 single point on a slab, with a search for lower electronic states, 2 runs (84 to 88 atoms): 183 to 226 s each on 16 vCPUs (AMD EPYC).", "optB88-vdW single point on a slab, with a search for lower electronic states, 2 runs (84 to 88 atoms): 75 to 81 s each on 16 vCPUs (AMD EPYC, Intel Xeon).", "RPBE single point on a slab, with a search for lower electronic states, 2 runs (84 to 88 atoms): 74 to 168 s each on 16 vCPUs (AMD EPYC, Intel Xeon).", "rev-vdW-DF2 force constants of an adsorbate by finite differences in the DFT code (88 atoms): 740 s on 16 vCPUs (AMD EPYC)."]}